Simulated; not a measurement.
{"formula": "Bi2NiGeO6", "space_group": "R3", "property": "electric field gradients and quadrupole couplings", "method": {"name": "r²SCAN+U (U = 2.4 eV on Ni)", "program": "our DFT code", "known_error": "In our tests on 74 crystals, none a known magnet or with a U, 83 quadrupole couplings lay typically 10% from the measured ones, but small ones can be far off, and in four salts with nearly degenerate d orbitals Fe's Mössbauer splittings were mostly 1.6 to 3 times too large."}, "notes": ["The gradients are for atoms at rest. Vzz is the tensor's principal value of largest size. A coupling is the size of eQVzz/h, for the isotope's tabulated quadrupole moment Q (Stone, IAEA, INDC(NDS)-0833, 2021, and for Bi arXiv:2503.19488). A site's number counts its element's sites in the structure's order. The gradients are calculated with harder PAW data than usual, which can change the gradients at elements other than Bi by about a tenth.", "Spin–orbit coupling is left out, which can move the gradients at and beside Bi. In our tests it moved some heavy elements' by next to nothing, and Bi's in Bi₂Se₃ by over half.", "The gradient at Ni is less sure than the known error says. In our repeats of gradients over 0.3 × 10²¹ V/m² that passed our other checks, our DFT code's and VASP's sizes differed by over a quarter at 17 of 48 sites of Ni and 12 of 44 of Ir, against 4% of all others.", "The gradients are those of the magnetic state, whose order, uneven filling of the orbitals or slight distortion can give a site a gradient or an asymmetry that the structure's symmetry forbids. Where it makes a site's atoms differ, the largest is given. An NQR line leaves out the hyperfine field of that order, which would split it.", "The remaining notes are on the crystal's structure and ground state.", "In our tests on oxides of divalent Mn or Ni, the gap in r²SCAN with a U was mostly too narrow, by up to 1.8 eV.", "With spin–orbit coupling a gap in r²SCAN+U is usually too narrow, so it needn't be nearer the real one than the gap without.", "r²SCAN+U can choose the wrong magnetic order, or give one to a crystal that really has none."], "caution": "Some of these results are doubtful; see the notes after them.", "structure": {"cell": {"a": 5.524, "c": 13.636}, "sites": [["Bi", "3a", 0, 0, 0], ["Bi", "3a", 0, 0, 0.5005], ["Ni", "3a", 0, 0, 0.2257], ["Ge", "3a", 0, 0, 0.721], ["O", "9b", 0.0006, 0.441, 0.4559], ["O", "9b", 0.115, 0.7487, 0.2945]], "relaxed_in": "r²SCAN+U (U = 2.4 eV on Ni)", "starting_structure": "a calculated one from the Alexandria database"}, "values": {"sites": {"Bi1": {"Vzz_1e21_V_per_m2": -14.7, "asymmetry": 0.0, "Vzz_axis": "along c", "isotope": "209Bi", "quadrupole_coupling_size_MHz": 150, "highest_NQR_line_MHz": 24.9}, "Bi2": {"Vzz_1e21_V_per_m2": -36.7, "asymmetry": 0.0, "Vzz_axis": "along c", "isotope": "209Bi", "quadrupole_coupling_size_MHz": 374, "highest_NQR_line_MHz": 62.4}, "Ni": {"Vzz_1e21_V_per_m2": 0.22, "asymmetry": 0.19, "isotope": "61Ni", "quadrupole_coupling_size_MHz": 0.873, "highest_NQR_line_MHz": 0.439}, "Ge": {"Vzz_1e21_V_per_m2": 1.4, "asymmetry": 0.01, "isotope": "73Ge", "quadrupole_coupling_size_MHz": 6.62, "highest_NQR_line_MHz": 1.1}, "O1": {"Vzz_1e21_V_per_m2": 6.35, "asymmetry": 0.64, "isotope": "17O", "quadrupole_coupling_size_MHz": 3.93, "highest_NQR_line_MHz": 1.1}, "O2": {"Vzz_1e21_V_per_m2": -4.55, "asymmetry": 0.96, "isotope": "17O", "quadrupole_coupling_size_MHz": 2.82, "highest_NQR_line_MHz": 0.75}}}, "ground_state": {"method": "r²SCAN+U", "program": "our DFT code", "energy_above_hull_meV_per_atom": 66, "magnetic_order": "antiferromagnetic"}, "notes_on_the_results": {"notes": ["By Löwdin's projections, Bi1's p orbital along the axis of Vzz holds 0.57 electrons, and the two across it 0.52 each on average; Bi2's p orbital along the axis of Vzz holds 0.59 electrons, and the two across it 0.52 each on average. These counts move charge from anions to cations, so they compare only between sites with like neighbours, and to about 0.03 electron. In our tests an imbalance of under 0.2 electron followed the gradient poorly.", "Where the asymmetry is near 1, Vzz's sign and axis say little."]}, "run_times": {"this_property": ["Our DFT code, r²SCAN+U single point with electric field gradients (20 atoms, 200 k-points, spin-polarised, 800 eV cutoff): 4.0 min on 16 vCPUs (AMD EPYC).", "Our DFT code, r²SCAN+U single point (20 atoms, 200 k-points, spin-polarised): 2.4 min on 16 vCPUs (AMD EPYC).", "Together these used 1.7 vCPU-hours."]}}